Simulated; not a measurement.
{"formula": "Pt2In14Ga3O8F15", "space_group": "R-3", "property": "phonon spectrum", "method": {"name": "harmonic phonons by finite displacements in r²SCAN", "program": "The DFT code for the forces and phonopy 4.13 for the interpolation, with our own scripts for the force constants and sums", "known_error": "In our tests of r²SCAN on insulators without moments, the highest optical frequency at Γ, without any longitudinal shift, was typically 1.3% from the measured one (91 crystals) and the entropy at 298 K 1.2% (62), with nine in ten within about 6 and 4%, but one soft polar mode was 30% too low."}, "notes": ["The force constants are from frozen waves at 4 distinct wavevectors, on a superlattice that is at least 14 Å across.", "The LO–TO splitting is from Born charges and ε∞ found by perturbation theory with r²SCAN.", "The sums over the modes are given whether or not the crystal survives to each temperature, and leave out anharmonicity and thermal expansion.", "An instability between the calculated wavevectors could be missed, as could a weak one to a uniform strain.", "The Debye temperature is that of a Debye spectrum with the same mean frequency, and can lie far from the usual one, which rests on the sound waves.", "The dispersion's lines are in the reciprocal axes of the conventional cell, and run from Γ up to the wave that doubles the primitive cell. A point with * is interpolated, which is least sure for the lowest branches, and can make a real mode imaginary. At ζ = 0 the longitudinal modes have their shift for that direction. Only the lowest and the highest modes are listed, and … stands for the rest.", "Wavevectors q are in the reciprocal axes of the conventional cell.", "The values leave out spin–orbit coupling.", "The remaining notes are on the crystal's structure and ground state.", "In our tests on compounds of Rh, Ir, Pd, Pt or Au with oxygen or a halogen, the gap in r²SCAN was typically 30 to 50% narrower than HSE06's, which may itself be too wide."], "caution": "Some of these results are doubtful; see the notes after them.", "structure": {"cell": {"a": 7.112, "c": 45.682}, "sites": [["Pt", "6c", 0, 0, 0.1032], ["In", "6c", 0, 0, 0.3502], ["In", "18f", 0.0051, 0.4735, 0.4038], ["In", "18f", 0.0062, 0.5016, 0.1965], ["Ga", "3a", 0, 0, 0], ["Ga", "6c", 0, 0, 0.2001], ["O", "6c", 0, 0, 0.241], ["O", "18f", 0.0502, 0.5259, 0.8527], ["F", "3b", 0, 0, 0.5], ["F", "6c", 0, 0, 0.4457], ["F", "18f", 0.0143, 0.4786, 0.9479], ["F", "18f", 0.093, 0.6139, 0.643]], "relaxed_in": "r²SCAN", "starting_structure": "a calculated one from the Materials Project"}, "values": {"has_imaginary_modes": null, "highest_frequency_cm-1": 677, "optical_frequencies_at_gamma_cm-1": [20, 20, 26, 35, 35, 53, 54, 54, 59, 65, 65, 65, 67, 67, 74, 78, 78, 88, 89, 89, 96, 96, 100, 103, 103, 105, 105, 105, 109, 110, 110, 124, 125, 125, 128, 134, 135, 135, 137, 137, 141, 153, 153, 156, 165, 170, 170, 173, 173, 195, 196, 196, 203, 203, 204, 211, 211, 213, 215, 215, 223, 223, 223, 226, 226, 226, 230, 231, 231, 237, 257, 257, 257, 264, 280, 281, 282, 282, 288, 288, 300, 300, 303, 306, 306, 310, 319, 319, 327, 327, 332, 335, 335, 339, 343, 343, 354, 362, 362, 376, 380, 384, 391, 391, 394, 394, 407, 407, 425, 425, 450, 494, 494, 504, 559, 589, 595, 595, 595, 639, 639, 656, 677], "frequencies_at_zone_boundary_cm-1": {"q = (0, 1/2, 1)": [10, 25, 34, 37, 41, 43, 48, 53, 58, 62, 64, 64, 65, 69, 73, 74, 74, 78, 85, 86, 88, 88, 94, 95, 95, 102, 103, 105, 106, 106, 110, 114, 117, 118, 122, 123, 124, 126, 131, 131, 136, 136, 142, 148, 155, 159, 160, 165, 170, 172, 172, 178, 181, 191, 193, 199, 202, 203, 204, 206, 209, 211, 214, 216, 217, 219, 219, 221, 224, 227, 231, 233, 240, 250, 257, 259, 259, 279, 282, 284, 289, 294, 297, 298, 302, 305, 312, 312, 313, 316, 321, 323, 334, 338, 341, 341, 342, 344, 344, 351, 352, 360, 364, 369, 383, 386, 389, 390, 396, 405, 407, 419, 454, 474, 493, 497, 506, 558, 589, 592, 597, 601, 638, 648, 667, 674], "q = (1/2, 0, 1/2)": [10, 26, 35, 37, 41, 41, 47, 51, 58, 61, 62, 63, 67, 70, 73, 75, 77, 80, 85, 86, 88, 91, 94, 94, 95, 98, 100, 106, 106, 109, 110, 113, 116, 121, 122, 124, 125, 126, 129, 131, 134, 136, 143, 151, 157, 160, 161, 164, 166, 167, 172, 181, 185, 191, 195, 197, 201, 203, 205, 206, 209, 212, 214, 217, 217, 219, 219, 221, 223, 228, 230, 234, 240, 250, 257, 258, 258, 278, 280, 284, 290, 296, 298, 300, 300, 303, 305, 312, 313, 315, 323, 330, 332, 336, 341, 341, 343, 343, 345, 351, 356, 357, 362, 372, 383, 387, 388, 390, 396, 404, 408, 420, 457, 472, 493, 497, 505, 558, 589, 591, 597, 601, 638, 648, 667, 674], "q = (0, 0, 3/2)": [18, 18, 20, 20, 24, 38, 38, 40, 40, 44, 52, 54, 62, 63, 63, 74, 74, 74, 82, 83, 83, 88, 88, 88, 95, 95, 102, 102, 104, 104, 109, 109, 109, 117, 125, 125, 128, 132, 135, 135, 137, 137, 137, 138, 152, 154, 154, 166, 166, 173, 176, 176, 194, 196, 196, 199, 204, 204, 210, 210, 214, 214, 221, 223, 223, 226, 226, 226, 228, 230, 230, 235, 238, 257, 258, 258, 278, 280, 281, 282, 282, 287, 287, 300, 300, 303, 306, 306, 319, 319, 326, 326, 332, 332, 337, 337, 343, 343, 354, 360, 360, 375, 377, 383, 383, 391, 391, 394, 394, 414, 414, 419, 419, 482, 494, 494, 518, 559, 594, 595, 595, 595, 639, 639, 656, 677]}, "dispersion_cm-1": {"(ζ, 0, 0)": {"ζ = 0": [0, 0, 0, 20, 26, 33, 35, 35, 53, 55, 55, 59, 65, 65, 65, 67, 69, 74, 78, 78, 88, "…", 595, 639, 644, 656, 677], "ζ = 3/4*": [13, 25, 31, 34, 37, 39, 43, 46, 48, 52, 58, 64, 65, 67, 72, "…", 598, 638, 648, 660, 677], "ζ = 3/2": [10, 25, 34, 37, 41, 43, 48, 53, 58, 62, 64, 64, 65, 69, 73, "…", 601, 638, 648, 667, 674]}, "(ζ, ζ, 0)": {"ζ = 0": [0, 0, 0, 20, 26, 33, 35, 35, 53, 55, 55, 59, 65, 65, 65, 67, 69, 74, 78, 78, 88, "…", 595, 639, 644, 656, 677], "ζ = 1/3*": [11, 30, 30, 36, 47, 47, 48, 56, 56, 64, 66, 68, 70, 73, 74, "…", 589, 589, 595, 619, 619, 657, 670, 670], "ζ = 1/2": [10, 25, 34, 37, 41, 43, 48, 53, 58, 62, 64, 64, 65, 69, 73, "…", 601, 638, 648, 667, 674]}, "(0, 0, ζ)": {"ζ = 0": [0, 0, 0, 20, 20, 26, 35, 35, 53, 55, 55, 61, 65, 65, 67, 67, 69, 74, 78, 78, 88, 89, 89, 96, 96, "…", 595, 595, 595, 639, 639, 656, 677], "ζ = 3/4*": [12, 12, 20, 20, 21, 29, 36, 36, 48, 48, 53, 61, 63, 63, 65, 74, 74, 74, 78, 78, 86, 89, 89, "…", 595, 595, 595, 639, 639, 656, 677], "ζ = 3/2": [18, 18, 20, 20, 24, 38, 38, 40, 40, 44, 52, 54, 62, 63, 63, 74, 74, 74, 82, 83, 83, 88, 88, "…", 595, 595, 595, 639, 639, 656, 677]}}, "density_of_states": {"bin_width_cm-1": 40, "percent_of_modes": [4, 10, 13, 9, 8, 13, 4, 9, 9, 6, 3, 2, 2, 1, 3, 1, 2]}, "mean_frequency_cm-1": 243, "mean_frequency_by_element_cm-1": {"Pt": 150, "In": 131, "Ga": 251, "O": 424, "F": 261}, "debye_temperature_of_the_mean_frequency_K": 466, "widest_gap_cm-1": 40, "branch_groups": [{"branches": 113, "range_cm-1": [0, 457], "kinetic_energy_percent": {"In": 37, "F": 37, "O": 14}}, {"branches": 1, "range_cm-1": [465, 482], "kinetic_energy_percent": {"O": 73, "F": 17}}, {"branches": 3, "range_cm-1": [493, 518], "kinetic_energy_percent": {"F": 76, "Ga": 16}}, {"branches": 1, "range_cm-1": [558, 559], "kinetic_energy_percent": {"F": 99}}, {"branches": 8, "range_cm-1": [589, 677], "kinetic_energy_percent": {"O": 89}}], "zero_point_energy_meV_per_atom": 45.1, "vibrational_free_energy_meV_per_atom": {"50 K": 44, "100 K": 41, "200 K": 24, "298 K": -1, "600 K": -120, "1000 K": -335}, "vibrational_entropy_J_per_K_mol_atoms": {"50 K": 3.9, "100 K": 10.1, "200 K": 21.0, "298 K": 29.1, "600 K": 45.2, "1000 K": 57.6}, "isochoric_heat_capacity_J_per_K_mol_atoms": {"50 K": 6.0, "100 K": 12.2, "200 K": 18.9, "298 K": 21.7, "600 K": 24.0, "1000 K": 24.6}, "isochoric_specific_heat_at_298_K_J_per_g_K": 0.347, "mean_on_site_force_constant_N_per_m": {"Pt": 308, "In": 159, "Ga": 343, "O": 191, "F": 94}, "rms_displacement_along_one_axis_at_298_K_Å": null, "rms_displacement_along_one_axis_at_0_K_Å": null, "rms_displacement_by_axis_at_298_K_Å": null}, "ground_state": {"method": "r²SCAN", "program": "dft", "energy_above_hull_meV_per_atom": 0, "magnetic_order": "none"}, "notes_on_the_results": {"notes": ["The optical frequencies at Γ are without the shift of the longitudinal modes, which takes none above the highest.", "The zone's boundary is listed only where a wave doubles the cell. The softest mode there has 85% of its kinetic energy on In and 14% on F, and moves the atoms mostly perpendicular to c. In moves furthest.", "A mode at Γ or on the zone's boundary is too soft, beside the calculation's noise, to be sure of its frequency or that it's real, so the displacements are unsettled and may be far off, and the sums at 50 to 200 K are less sure than the rest."]}, "run_times": {"this_property": ["r²SCAN single point, 195 runs: from 15 s (42 atoms, 32 k-points) to 2.6 min (84 atoms, 16 k-points) on 16 vCPUs, summing to 4.3 h.", "r²SCAN DFPT permittivity and Born charges with their ground state (42 atoms, 32 k-points, further k-points of its own for the field's response): 4.4 min on 16 vCPUs (Intel Xeon).", "phonopy, phonon spectrum and thermal properties from given force constants (42 atoms): 16 s on 4 vCPUs (AMD EPYC).", "phonopy, phonon density of states from given force constants (42 atoms): 7 s on 4 vCPUs (AMD EPYC).", "phonopy, phonon dispersion from given force constants (42 atoms): 3 s on 4 vCPUs (AMD EPYC).", "Together these used 70 vCPU-hours."]}}